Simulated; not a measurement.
{"formula": "AgSbO3", "space_group": "Fd-3m", "property": "vacancy", "of": {"defect": "Ag vacancy", "charge": 0}, "method": {"name": "r²SCAN supercell, relaxed in a fixed cell", "program": "dft", "known_error": "In 25 pure metals the vacancy's energy was 0.3 eV from the measured one on average and up to 1.1 eV off, and five vacancies other than O's in compounds with a gap were 0.2 to 1.1 eV too low; no alloy or metallic compound was checked, and of magnetic compounds only two oxides, whose O vacancies were 0.3 and 0.9 eV too high."}, "notes": ["It is in a supercell of 80 atoms that repeats every 10.3 Å.", "In the compound the chemical potential of Ag is at most its element's, and wherever it is lower, the vacancy costs less by as much.", "Only the neutral defect was calculated, though in a crystal with a gap a charged one may cost less.", "The values leave out spin–orbit coupling.", "The remaining notes are on the crystal's structure and ground state.", "r²SCAN puts Cu's and Ag's filled d levels too high, so such a compound's gap is typically 0.8 to 1.5 eV too narrow, and can close.", "With spin–orbit coupling a gap in r²SCAN is usually too narrow, so it needn't be nearer the real one than the gap without."], "caution": "Some of these results are doubtful; see the notes after them.", "values": {"formation_energy_with_its_atom_put_in_its_element_eV": 1.48, "the_same_with_no_atom_moved_eV": 1.73, "element_as": "fcc Ag (space group Fm-3m)", "change_of_net_moment_muB": null}, "structure": {"origin_choice": 2, "cell": {"a": 10.285}, "sites": [["Ag", "16c", 0, 0, 0], ["Sb", "16d", 0.5, 0.5, 0.5], ["O", "48f", 0.4257, 0.125, 0.125]], "relaxed_in": "r²SCAN", "starting_structure": "a measured one from the Crystallography Open Database"}, "ground_state": {"method": "r²SCAN", "program": "dft", "energy_above_hull_meV_per_atom": 0, "magnetic_order": "none"}, "notes_on_the_results": {"notes": ["Another defect let the crystal relax to a form that is 4 meV per atom lower, so the crystal is unstable at 0 K, and these numbers are for the undistorted form.", "Relaxing moves the nearest atoms: 6 O by 0.08 Å outwards.", "It has no moment in this cell, where both spins share an odd number of electrons equally, though a lone vacancy would have at least one unpaired. The crystal's gap in r²SCAN is 0.95 eV, and the vacancy leaves 1.0 holes in the valence band or near it. Electrons or holes crowd the band of so small a cell, and an estimate of that, 0.05 eV, has been taken off the energy.", "Many real oxides, nitrides and halides trap a hole on one or two anions beside a cation's vacancy, and a functional without exact exchange tends to spread it. So such a vacancy's empty levels may lie much deeper in the gap, and nothing here shows that it is a shallow acceptor.", "A learned potential (PET-OMat) finds the crystal itself ready to distort, which may be its own error, so DFT started from the undistorted crystal. Other minima weren't looked for, and one may be lower."]}, "run_times": {"this_property": ["The learned potential PET-OMat, relaxations of a supercell with a vacancy (79 atoms, 1 defect position): 3.5 min on 16 vCPUs (AMD EPYC).", "r²SCAN relaxation in a fixed cell, 2 runs (3×3×3 k-mesh): 24 s (80 atoms, 5 steps) and 50 s (79 atoms, 9 steps) on 16 vCPUs (AMD EPYC).", "r²SCAN single point, 5 runs: from 17 s (79 atoms, 3×3×3 k-mesh) to 45 s (80 atoms, 54 k-points) on 16 vCPUs (AMD EPYC), summing to 3.0 min.", "r²SCAN single point (20 atoms, 108 k-points): 8 s on 4 vCPUs (AMD EPYC).", "Together these used 2.1 vCPU-hours.", "Its runs, timed or not, include those on the perfect crystal, but not any shared ones behind its element's energy."]}}